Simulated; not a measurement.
{"subject": "A step of wet etching: the Si–Ge bond of Si(GeH₃)(OH)₂–GeH₃, attacked in water by F⁻, with 3 further water molecules", "context": "The cluster is a free molecule that stands for one site of SiGe, with no lattice to hold it. The etchant is met in ammonium fluoride and buffered HF. Clusters and etchants are crossed systematically, so this needn't be a workable etch, and one step's rate isn't a film's etch rate.", "cluster_smiles": "O[Si:1](O)([GeH3])[GeH3:2]", "etchant_smiles": "[F-:3]", "numbered_atoms": "1 is the centre, 2 leaves it, and 3 or an atom like it attacks. Protons on N, O, S and halogens are free to move, so the names are of the starting forms.", "total_charge": -1, "method": {"search": "A learned potential (OrbMol-v2), with a correction for the solvent that we fitted to DFT, searched at random for the complexes, intermediates and saddles, with protons passing directly or by way of the other molecules. It kept only paths on which the named etchant breaks the named bond, though a water may bind the centre too, and which leave the cluster's other bonds whole. So an attack by another of the molecules, on another bond or on a capping group may be faster. Most of that search ran on a quicker network that we taught to copy the potential, which then refined the lowest. All structures are closed shells, so no path by way of radicals, or of the solid's own electrons and holes, was searched.", "structures_and_vibrations": "B3LYP-D4 in PySCF, in a C-PCM continuum of water with SMD's radii (but at least 2 Å for metals), then converged the lowest candidates, followed each saddle downhill to both its ends by relaxations in short steps, and gave the vibrations, by differences of its forces. Its basis is def2-SVP on H to F, and def2-TZVP on heavier atoms without the main groups' f functions, with diffuse functions on N, chalcogens and halogens. Every structure, vibration and energy here is from DFT or beyond. ", "energies": "Final energies are single points by PySCF, in the def2-TZVPD basis with density fitting, in SMD's continuum of water at 25 °C, with SMD18's radii for Br and I and at least 2 Å for each metal. Elements past Kr have def2's scalar-relativistic core potentials, and there is no other relativity, no spin–orbit coupling and no counterpoise correction. The second continuum is C-PCM, with 1.2 times the van der Waals radii (1.32 Å for H, and at least 2.4 Å for metals) and no surface tensions. The values in a vacuum are on the same structures. There most ions with two or more negative charges don't bind their last electrons, which only the basis holds in. CCSD(T) is a composite estimate of its basis limit in a vacuum, with ωB97M-V's solvation energy added: Hartree–Fock in quadruple zeta, MP2's correlation extrapolated from triple and quadruple zeta (both by PySCF), and Psi4's DLPNO-CCSD(T) less its local MP2 in triple zeta, with its normal cut-offs, but for a tight one on pairs and looser ones on triples. The bases are jun-cc-pV(n+d)Z for H, B to F and Al to Cl, cc-pwCVnZ for the d block, and aug-cc-pwCVnZ less its highest diffuse shell for the heavier p block, with core potentials from Cu on. The d block's outer cores and the heavier p block's d shells are correlated, and other cores are frozen. On 14 small reactions of ours, the local approximation was 0.014 eV (0.6% of their mean size) from canonical CCSD(T) on average, and at most 0.04 eV (3%), and bound every complex a little too weakly.", "charges_and_bond_orders": "Charges, Wiberg's bond orders (both in intrinsic atomic orbitals) and frontier levels are ωB97M-V's in SMD. Atoms are numbered by their lines in that point's own structure, and angles are in degrees.", "free_energies": "A free energy adds to each method's energy the zero-point and thermal terms of a rigid rotor and harmonic oscillator, with Grimme's free-rotor entropy for soft modes, at 1 mol/L. Each state is the lowest arrangement that was found for it, with no symmetry number or entropy of conformers, so values are for one bond. Changes of conformer and of hydrogen bonds, the moves of protons away from an intermediate's centre or within the reactants' and products' complexes, and a metal's uptake of water are all taken to be fast.", "barriers_and_rates": "The barrier is the largest rise in free energy along the path, from the separate reactants, their complex, or any intermediate that is reached before that rise's top. B3LYP-D4, with estimated thermal terms, judges which minima off the path are so reached. But where such a minimum seemed deep enough to raise the barrier, and its way in lay within about 30 kJ/mol of that top, ωB97M-V at 25 °C settles it for all methods. Every method's barrier is along the path that is lowest by ωB97M-V, which needn't be its own lowest. Rates are Eyring's, with no tunnelling or recrossing. The continuum is that of pure water at 25 °C at every temperature, which is a rough stand-in for a hot or concentrated bath, and its own entropy is counted in the energy. Bringing molecules together costs a gas's entropy here, so a barrier from the separate reactants probably grows too fast with temperature, by roughly 15 kJ/mol in 100 K, and these rates give no reliable activation energy."}, "known_errors": "These calculations missed their check against measurements, in every method. On 31 measured rates of molecules in water, ωB97M-V's barriers are 13 kJ/mol (17%) off on average, which is over a hundredfold in rate. It orders 49 of 53 clearly different pairs of molecules' rates rightly, but its differences are about as far off as the measured ones are large. Against 19 etch rates of Si, Ge and their compounds, each taken as one site's barrier, it's 27 kJ/mol (30%) off, and orders only 16 of 21 clear pairs rightly, so it doesn't predict selectivities. Its 22 activation energies are 30 kJ/mol (51%) too low on average. No molecule tested an oxidation, fluoride's attack on Si, or any bond of Si or Ge but Si–O, and nothing tested HfO₂, ZrO₂, a low-k film or any III–V compound but AlN. For bonds of Ge, ωB97M-V rightly makes SiGe slower than Si in TMAH, but with a barrier 40 kJ/mol (46%) too high. That of Ge in H₂O₂ is 57 (83%) too high, which wrongly makes it slower than Si there, though it really etches far faster. In our own tests, three new searches in place of the one, with an earlier and less thorough way of following them up, moved 102 barriers by 4 kJ/mol (6%) on average, 13 of them by over 10, and by at most 26. Converging and vibrating the structures again in a triple-zeta basis on every atom moved 21 smaller cases' barriers by 1.2 kJ/mol (1.4%) on average, and by at most 4. The forces leave out the grid's response. Adding it, on a finer grid, moved 34 structures' free energies by 0.3 kJ/mol on average (0.4% of a typical barrier), and by at most 3.", "separate_reactants": {"about": "The zero of every level is the cluster alone at 1 mol/L, and the etchant together with its waters at 1 mol/L, each in the continuum.", "cluster": {"centre": "Si2", "centre's_charge": 1.14, "centre's_neighbours": [{"atoms": "Si2–Ge5", "group": "GeH₃, which leaves", "length_ang": 2.399, "bond_order": 0.91, "charge": 0.15}, {"atoms": "Si2–O1", "group": "OH", "length_ang": 1.664, "bond_order": 0.75, "charge": -0.91, "hydrogen_bonds_accepted": 0, "angle_from_the_leaving_atom": 110}, {"atoms": "Si2–O3", "group": "OH", "length_ang": 1.664, "bond_order": 0.75, "charge": -0.91, "hydrogen_bonds_accepted": 0, "angle_from_the_leaving_atom": 110}, {"atoms": "Si2–Ge4", "group": "GeH₃", "length_ang": 2.386, "bond_order": 0.94, "charge": 0.19, "angle_from_the_leaving_atom": 115}], "highest_filled_eV": -9.09, "lowest_empty_eV": 0.843}, "etchant_with_its_waters": {"molecules": "F⁻ + 3 H₂O", "highest_filled_eV": -11.043, "imaginary_modes_counted_as_real_per_cm": ["44i"]}}, "mechanism": "associative: the centre takes a new group, and the bond breaks afterwards", "lowest_path_found": [{"point": "the reactants' complex", "molecules": "Ge₂SiH₈O₂ + F⁻ + 3 H₂O", "free_energy_at_25_C_kJ_per_mol": {"ωB97M-V": 18.0, "PBE0-D3(BJ)": 11.6, "r²SCAN-D4": 6.4, "LC-ωPBE-D3(BJ)": 22.8, "CCSD(T)": 20.9, "ωB97M-V in C-PCM": 11.1}, "energy_without_thermal_terms_by_ωB97M-V_kJ_per_mol": -58.6, "centre": "Si2", "centre's_charge": 1.16, "centre's_neighbours": [{"atoms": "Si2–Ge5", "group": "GeH₃, which leaves", "length_ang": 2.408, "bond_order": 0.88, "charge": 0.12}, {"atoms": "Si2–O1", "group": "OH", "length_ang": 1.643, "bond_order": 0.8, "charge": -0.95, "hydrogen_bonds_accepted": 0, "angle_from_the_leaving_atom": 111}, {"atoms": "Si2–O3", "group": "OH", "length_ang": 1.651, "bond_order": 0.77, "charge": -0.94, "hydrogen_bonds_accepted": 0, "angle_from_the_leaving_atom": 110}, {"atoms": "Si2–Ge4", "group": "GeH₃", "length_ang": 2.392, "bond_order": 0.93, "charge": 0.17, "angle_from_the_leaving_atom": 110}]}, {"point": "saddle 1", "what": "Between the two ends of its descents, Si2–F6 forms.", "unstable_mode_per_cm": "104i", "that_mode_mostly_changes": ["Si2–F6"], "free_energy_at_25_C_kJ_per_mol": {"ωB97M-V": 41.2, "PBE0-D3(BJ)": 47.5, "r²SCAN-D4": 40.8, "LC-ωPBE-D3(BJ)": 49.9, "CCSD(T)": 49.8, "ωB97M-V in C-PCM": 36.4}, "energy_without_thermal_terms_by_ωB97M-V_kJ_per_mol": -32.0, "centre": "Si2", "centre's_charge": 1.17, "centre's_neighbours": [{"atoms": "Si2–Ge5", "group": "GeH₃, which leaves", "length_ang": 2.382, "bond_order": 0.92, "charge": 0.18}, {"atoms": "Si2–O1", "group": "OH", "length_ang": 1.688, "bond_order": 0.7, "charge": -0.95, "hydrogen_bonds_accepted": 0, "angle_from_the_leaving_atom": 101}, {"atoms": "Si2–O3", "group": "OH", "length_ang": 1.692, "bond_order": 0.68, "charge": -0.88, "hydrogen_bonds_accepted": 1, "angle_from_the_leaving_atom": 116}, {"atoms": "Si2–Ge4", "group": "GeH₃", "length_ang": 2.392, "bond_order": 0.9, "charge": 0.14, "angle_from_the_leaving_atom": 119}, {"atoms": "Si2–F6", "group": "F", "length_ang": 2.279, "bond_order": 0.17, "charge": -0.72, "hydrogen_bonds_accepted": 1, "angle_from_the_leaving_atom": 78}]}, {"point": "intermediate 1", "what": "an adduct", "molecules": "Ge₂SiH₈O₂F⁻ + 3 H₂O", "free_energy_at_25_C_kJ_per_mol": {"ωB97M-V": 20.0, "PBE0-D3(BJ)": 26.0, "r²SCAN-D4": 17.5, "LC-ωPBE-D3(BJ)": 33.9, "CCSD(T)": 23.2, "ωB97M-V in C-PCM": 13.3}, "energy_without_thermal_terms_by_ωB97M-V_kJ_per_mol": -56.4, "centre": "Si2", "centre's_charge": 1.32, "centre's_neighbours": [{"atoms": "Si2–Ge5", "group": "GeH₃, which leaves", "length_ang": 2.501, "bond_order": 0.74, "charge": 0.01}, {"atoms": "Si2–O1", "group": "OH", "length_ang": 1.703, "bond_order": 0.66, "charge": -0.88, "hydrogen_bonds_accepted": 1, "angle_from_the_leaving_atom": 89}, {"atoms": "Si2–O3", "group": "OH", "length_ang": 1.688, "bond_order": 0.71, "charge": -0.91, "hydrogen_bonds_accepted": 0, "angle_from_the_leaving_atom": 89}, {"atoms": "Si2–Ge4", "group": "GeH₃", "length_ang": 2.418, "bond_order": 0.84, "charge": 0.08, "angle_from_the_leaving_atom": 94}, {"atoms": "Si2–F6", "group": "F", "length_ang": 1.789, "bond_order": 0.41, "charge": -0.64, "hydrogen_bonds_accepted": 1, "angle_from_the_leaving_atom": 177}]}, {"point": "saddle 2", "what": "Between the two ends of its descents, Si2–Ge5 breaks.", "unstable_mode_per_cm": "64i", "that_mode_mostly_changes": ["Si2–Ge5"], "free_energy_at_25_C_kJ_per_mol": {"ωB97M-V": 23.3, "PBE0-D3(BJ)": 28.1, "r²SCAN-D4": 19.2, "LC-ωPBE-D3(BJ)": 47.7, "CCSD(T)": 27.6, "ωB97M-V in C-PCM": 17.2}, "energy_without_thermal_terms_by_ωB97M-V_kJ_per_mol": -51.7, "centre": "Si2", "centre's_charge": 1.48, "centre's_neighbours": [{"atoms": "Si2–Ge5", "group": "GeH₃, which leaves", "length_ang": 2.944, "bond_order": 0.38, "charge": -0.26}, {"atoms": "Si2–O1", "group": "OH", "length_ang": 1.668, "bond_order": 0.73, "charge": -0.9, "hydrogen_bonds_accepted": 0, "angle_from_the_leaving_atom": 86}, {"atoms": "Si2–O3", "group": "OH", "length_ang": 1.661, "bond_order": 0.72, "charge": -0.9, "hydrogen_bonds_accepted": 1, "angle_from_the_leaving_atom": 89}, {"atoms": "Si2–Ge4", "group": "GeH₃", "length_ang": 2.385, "bond_order": 0.89, "charge": 0.12, "angle_from_the_leaving_atom": 82}, {"atoms": "Si2–F6", "group": "F", "length_ang": 1.681, "bond_order": 0.51, "charge": -0.64, "hydrogen_bonds_accepted": 0, "angle_from_the_leaving_atom": 177}]}, {"point": "intermediate 2", "what": "an intermediate with the bond broken and a new group on the centre", "molecules": "GeSiH₅O₂F + GeH₃⁻ + 3 H₂O", "free_energy_at_25_C_kJ_per_mol": {"ωB97M-V": 5.4, "PBE0-D3(BJ)": 9.2, "r²SCAN-D4": -1.5, "LC-ωPBE-D3(BJ)": 32.3, "CCSD(T)": 8.2, "ωB97M-V in C-PCM": -5.3}, "energy_without_thermal_terms_by_ωB97M-V_kJ_per_mol": -64.2, "centre": "Si2", "centre's_charge": 1.61, "centre's_neighbours": [{"atoms": "Si2–Ge5", "group": "GeH₃, which leaves", "length_ang": 4.272, "bond_order": 0, "charge": -0.36}, {"atoms": "Si2–O1", "group": "OH", "length_ang": 1.627, "bond_order": 0.79, "charge": -0.94, "hydrogen_bonds_accepted": 0, "angle_from_the_leaving_atom": 73}, {"atoms": "Si2–O3", "group": "OH", "length_ang": 1.635, "bond_order": 0.78, "charge": -0.9, "hydrogen_bonds_accepted": 1, "angle_from_the_leaving_atom": 42}, {"atoms": "Si2–Ge4", "group": "GeH₃", "length_ang": 2.38, "bond_order": 0.9, "charge": 0.14, "angle_from_the_leaving_atom": 142}, {"atoms": "Si2–F6", "group": "F", "length_ang": 1.629, "bond_order": 0.6, "charge": -0.59, "hydrogen_bonds_accepted": 0, "angle_from_the_leaving_atom": 106}]}, {"point": "saddle 3", "what": "Between the two ends of its descents, H11 moves from O3 to Ge5.", "unstable_mode_per_cm": "1330i", "that_mode_mostly_changes": ["O3–H11", "Ge5–H11"], "free_energy_at_25_C_kJ_per_mol": {"ωB97M-V": 14.4, "PBE0-D3(BJ)": 12.9, "r²SCAN-D4": -3.9, "LC-ωPBE-D3(BJ)": 34.3, "CCSD(T)": 18.0, "ωB97M-V in C-PCM": 3.3}, "energy_without_thermal_terms_by_ωB97M-V_kJ_per_mol": -44.7, "centre": "Si2", "centre's_charge": 1.6, "centre's_neighbours": [{"atoms": "Si2–Ge5", "group": "GeH₃, which leaves", "length_ang": 4.155, "bond_order": 0, "charge": -0.1}, {"atoms": "Si2–O1", "group": "OH", "length_ang": 1.64, "bond_order": 0.76, "charge": -0.95, "hydrogen_bonds_accepted": 0, "angle_from_the_leaving_atom": 77}, {"atoms": "Si2–O3", "group": "OH", "length_ang": 1.607, "bond_order": 0.88, "charge": -0.99, "hydrogen_bonds_accepted": 1, "angle_from_the_leaving_atom": 40}, {"atoms": "Si2–Ge4", "group": "GeH₃", "length_ang": 2.387, "bond_order": 0.88, "charge": 0.11, "angle_from_the_leaving_atom": 142}, {"atoms": "Si2–F6", "group": "F", "length_ang": 1.637, "bond_order": 0.58, "charge": -0.6, "hydrogen_bonds_accepted": 0, "angle_from_the_leaving_atom": 108}], "other_changing_bonds": [{"atoms": "O3–H11", "length_ang": 1.254, "bond_order": 0.37}, {"atoms": "Ge5–H11", "length_ang": 1.838, "bond_order": 0.56}], "other_imaginary_modes_counted_as_real_per_cm": ["26i"]}, {"point": "the products' complex", "molecules": "GeSiH₄O₂F⁻ + GeH₄ + 3 H₂O", "free_energy_at_25_C_kJ_per_mol": {"ωB97M-V": -71.4, "PBE0-D3(BJ)": -57.6, "r²SCAN-D4": -73.5, "LC-ωPBE-D3(BJ)": -58.1, "CCSD(T)": -68.5, "ωB97M-V in C-PCM": -73.5}, "energy_without_thermal_terms_by_ωB97M-V_kJ_per_mol": -132.1, "centre": "Si2", "centre's_charge": 1.59, "centre's_neighbours": [{"atoms": "Si2–Ge5", "group": "GeH₄, which leaves", "length_ang": 4.391, "bond_order": 0, "charge": 0.39}, {"atoms": "Si2–O1", "group": "OH", "length_ang": 1.648, "bond_order": 0.75, "charge": -0.95, "hydrogen_bonds_accepted": 0}, {"atoms": "Si2–O3", "group": "O", "length_ang": 1.582, "bond_order": 1.0, "charge": -1.07, "hydrogen_bonds_accepted": 2}, {"atoms": "Si2–Ge4", "group": "GeH₃", "length_ang": 2.387, "bond_order": 0.86, "charge": 0.09}, {"atoms": "Si2–F6", "group": "F", "length_ang": 1.653, "bond_order": 0.56, "charge": -0.62, "hydrogen_bonds_accepted": 0}], "imaginary_modes_counted_as_real_per_cm": ["14i"]}], "barrier": {"at_25_C_kJ_per_mol": {"ωB97M-V": 41.2, "PBE0-D3(BJ)": 47.5, "r²SCAN-D4": 40.8, "LC-ωPBE-D3(BJ)": 49.9, "CCSD(T)": 49.8, "ωB97M-V in C-PCM": 36.4}, "range_over_the_methods_kJ_per_mol": 13.5, "that_range_as_percent_of_ωB97M-V's_barrier": 33, "by_ωB97M-V_it_runs": "from the separate reactants to saddle 1", "its_parts_by_ωB97M-V_kJ_per_mol": {"energy_in_a_vacuum": -111.0, "the_continuum": 79.1, "zero_point_energy": 13.7, "thermal_enthalpy": -3.7, "minus_T_times_entropy": 63.1}, "the_same_rise_by_the_structures'_B3LYP-D4_kJ_per_mol": 51.6}, "rates": [{"celsius": 25, "barrier_by_ωB97M-V_kJ_per_mol": 41.2, "log10_of_the_rate_per_second_with_1_mol_per_L_of_etchant": {"ωB97M-V": 5.6, "PBE0-D3(BJ)": 4.5, "r²SCAN-D4": 5.6, "LC-ωPBE-D3(BJ)": 4.1, "CCSD(T)": 4.1, "ωB97M-V in C-PCM": 6.4}, "log10_of_the_dilute_rate_constant_from_the_separate_reactants_by_ωB97M-V_L_per_mol_s": 5.6}, {"celsius": 80, "barrier_by_ωB97M-V_kJ_per_mol": 52.4, "log10_of_the_rate_per_second_with_1_mol_per_L_of_etchant": {"ωB97M-V": 5.1, "PBE0-D3(BJ)": 4.2, "r²SCAN-D4": 5.2, "LC-ωPBE-D3(BJ)": 3.8, "CCSD(T)": 3.8, "ωB97M-V in C-PCM": 5.8}}], "net_reaction": {"about": "That bond's reaction with the neutral reagent, between separate molecules in the continuum with no explicit water, each at 1 mol/L but for water, which is pure. Against eight measured equilibria, ωB97M-V's net reactions are 28 kJ/mol (109%) too favourable for the four in which HF replaces a borate's OH, and 6 (47%) off on average for the rest. Against the NBS tables (Wagman et al., J. Phys. Chem. Ref. Data 11, Suppl. 2, 1982), ωB97M-V in SMD hydrates a lone HF 14 kJ/mol (43%) too weakly, and a water 4 kJ/mol (16%) too strongly, which by itself makes the side with HF too high.", "smiles": "F + O[Si](O)([GeH3])[GeH3] >> O[Si](O)(F)[GeH3] + [GeH4]", "free_energy_at_25_C_kJ_per_mol": {"ωB97M-V": -146.1, "PBE0-D3(BJ)": -128.3, "r²SCAN-D4": -145.7, "LC-ωPBE-D3(BJ)": -135.7, "CCSD(T)": -141.7, "ωB97M-V in C-PCM": -146.4}, "energy_without_thermal_terms_by_ωB97M-V_kJ_per_mol": -138.9}, "starts_in_the_search": 9736, "series": ["Si–GeH₃, with OH or GeH₃ on the centre, in which what changes is the number of GeH₃ groups on the centre", "Si(GeH₃)–GeH₃, with H or OH on the centre, in which what changes is the number of OH groups on the centre", "Si(GeH₃)–GeH₃, with OH or F on the centre, in which what changes is the number of F groups on the centre", "M(OH)₂ with two M′H₃ groups, one of which leaves, in which what changes is the elements M and M′", "Si(GeH₃)(OH)₂–GeH₃ with each etchant"], "structures_ang": {"the separate cluster": ["O -1.335 -1.035 1.150", "Si -0.541 0.064 0.185", "O -1.574 1.255 -0.349", "Ge 1.015 1.164 1.622", "Ge 0.428 -1.064 -1.697", "H -1.884 -1.717 0.731", "H -2.167 1.060 -1.092", "H 0.290 1.842 2.804", "H 2.030 0.153 2.190", "H 1.793 2.245 0.845", "H 1.190 -0.071 -2.600", "H 1.421 -2.152 -1.238", "H -0.665 -1.744 -2.552"], "the reactants' complex": ["O -0.793 0.886 -1.077", "Si 0.750 0.914 -0.514", "O 1.494 -0.557 -0.587", "Ge 1.986 2.360 -1.966", "Ge 0.827 1.768 1.736", "F -2.573 -0.545 -0.010", "O 0.261 -2.675 0.479", "O -1.875 -2.699 -1.308", "O -1.517 -1.417 2.198", "H -1.507 0.330 -0.620", "H 1.061 -1.347 -0.150", "H 3.473 2.431 -1.555", "H 1.930 1.881 -3.435", "H 1.428 3.800 -1.924", "H 0.245 0.814 2.808", "H 2.288 2.055 2.160", "H 0.055 3.102 1.862", "H -0.413 -2.819 -0.227", "H -0.277 -2.286 1.210", "H -2.196 -1.866 -0.864", "H -1.629 -2.428 -2.205", "H -1.961 -1.036 1.388", "H -1.057 -0.665 2.602"], "saddle 1": ["O 1.857 0.424 0.947", "Si 0.466 0.621 0.011", "O -0.569 1.304 1.162", "Ge -0.168 -1.605 -0.593", "Ge 1.280 2.091 -1.678", "F -1.416 1.026 -1.208", "O 1.463 -1.537 2.895", "O -1.899 0.180 -3.600", "O -0.965 -0.330 3.348", "H 1.803 -0.264 1.651", "H -1.414 1.503 0.722", "H -0.108 -1.841 -2.121", "H 0.735 -2.698 0.043", "H -1.616 -1.932 -0.153", "H 1.125 1.477 -3.088", "H 2.783 2.443 -1.518", "H 0.512 3.434 -1.687", "H 1.310 -2.330 2.358", "H 0.558 -1.207 3.118", "H -1.407 -0.651 -3.669", "H -1.700 0.503 -2.674", "H -0.902 0.285 2.578", "H -1.730 -0.894 3.156"], "intermediate 1": ["O -0.402 -0.605 -1.535", "Si -0.478 -1.334 0.003", "O -1.124 -2.883 0.176", "Ge 0.432 -0.187 1.928", "Ge -2.767 -0.373 0.306", "F 1.132 -2.056 -0.297", "O 2.097 2.232 -0.410", "O 3.138 -0.284 -1.088", "O -0.438 2.147 -1.479", "H 0.426 -0.781 -2.013", "H -0.459 -3.589 0.129", "H -0.164 -0.778 3.235", "H 1.972 -0.206 2.117", "H 0.014 1.307 1.944", "H -2.863 1.186 0.219", "H -3.850 -0.844 -0.720", "H -3.439 -0.678 1.685", "H 1.167 2.254 -0.748", "H 2.007 2.263 0.554", "H 2.479 -0.935 -0.779", "H 2.760 0.589 -0.836", "H -1.137 2.391 -0.853", "H -0.503 1.164 -1.540"], "saddle 2": ["O -2.817 -0.853 -1.121", "Si -1.786 -0.515 0.146", "O -0.546 -1.577 0.453", "Ge -1.693 1.642 1.159", "Ge -0.073 0.794 -1.860", "F -2.816 -1.202 1.283", "O 1.182 -0.623 2.464", "O 1.693 -2.056 -1.020", "O 2.918 -0.012 0.386", "H -2.504 -0.545 -1.983", "H 0.208 -1.690 -0.181", "H -2.197 2.725 0.177", "H -0.230 2.002 1.506", "H -2.517 1.797 2.468", "H -0.615 1.954 -2.801", "H 1.211 1.558 -1.314", "H 0.665 -0.063 -2.981", "H 0.780 0.201 2.781", "H 0.511 -1.005 1.856", "H 1.563 -1.717 -1.921", "H 2.241 -1.362 -0.576", "H 2.473 0.702 -0.102", "H 2.348 -0.156 1.180"], "intermediate 2": ["O 0.668 0.885 1.861", "Si -0.876 0.919 1.347", "O -1.332 -0.462 0.601", "Ge -1.427 2.776 -0.036", "Ge 0.419 -3.149 1.183", "F -1.733 1.063 2.725", "O 1.330 0.626 -2.176", "O -1.187 -0.470 -2.168", "O 2.421 -0.187 0.198", "H 2.264 -1.148 0.278", "H -0.856 -1.340 0.829", "H -0.341 2.974 -1.111", "H -1.516 4.068 0.801", "H -2.778 2.557 -0.743", "H 1.919 -2.895 0.663", "H 0.318 -4.613 0.554", "H 0.876 -3.644 2.631", "H 0.415 0.248 -2.220", "H 1.191 1.579 -2.065", "H -1.337 -0.483 -1.195", "H -1.856 0.139 -2.515", "H 2.055 0.061 -0.690", "H 1.364 0.496 1.249"], "saddle 3": ["O 0.643 0.448 2.060", "Si -0.888 0.093 1.592", "O -0.982 -1.036 0.452", "Ge -2.123 2.050 1.010", "Ge 1.371 -2.970 -0.076", "F -1.551 -0.461 2.982", "O 0.768 1.668 -1.858", "O -1.189 -0.223 -2.106", "O 2.414 0.619 0.058", "H 2.583 -0.308 -0.186", "H -0.046 -1.851 0.271", "H -1.359 2.897 -0.031", "H -2.378 2.956 2.236", "H -3.497 1.699 0.398", "H 2.721 -2.227 -0.441", "H 1.311 -3.993 -1.273", "H 1.902 -3.915 1.067", "H 0.035 1.012 -1.986", "H 0.341 2.422 -1.423", "H -1.191 -0.543 -1.165", "H -2.068 0.159 -2.246", "H 1.852 0.978 -0.676", "H 1.331 0.527 1.341"], "the products' complex": ["O -0.256 2.001 1.128", "Si -1.368 0.798 0.947", "O -0.830 -0.678 1.124", "Ge -2.558 1.202 -1.082", "Ge 1.604 -0.494 -2.016", "F -2.492 1.131 2.112", "O -1.472 -2.598 -0.588", "O 2.247 1.331 1.927", "O 1.607 -1.294 1.819", "H 2.296 -1.588 -1.183", "H 0.657 -1.080 1.540", "H -3.154 2.630 -1.138", "H -3.742 0.223 -1.259", "H -1.659 1.046 -2.327", "H 2.531 -0.083 -3.175", "H 1.309 0.727 -1.135", "H 0.291 -1.047 -2.595", "H -1.235 -1.861 0.048", "H -0.986 -2.380 -1.397", "H 0.660 1.769 1.436", "H 2.412 1.577 2.850", "H 2.018 -1.674 1.027", "H 2.121 0.344 1.939"]}, "run_times": ["search by a learned potential (OrbMol-v2) plus a model of solvation, 3 runs (10 to 23 atoms): 92 to 1,786 s each on 16 vCPUs (AMD EPYC, Intel Xeon).", "convergence of saddles, with the descents to their ends, by B3LYP-D4 in C-PCM water, in PySCF, 3 runs (23 atoms): 438 to 685 s each on 8 vCPUs (AMD EPYC).", "relaxation of the lowest candidates by B3LYP-D4 in C-PCM water, in PySCF, 4 runs (23 atoms): 333 to 387 s each on 8 vCPUs (AMD EPYC).", "vibrations by B3LYP-D4 in C-PCM water, in PySCF, 8 runs (13 to 23 atoms): 135 to 949 s each on 16 vCPUs (AMD EPYC, Intel Xeon).", "relaxation of the lowest candidates by B3LYP-D4 in C-PCM water, in PySCF, 5 runs (2 to 13 atoms): 12 to 197 s each on 4 vCPUs (AMD EPYC, Intel Xeon).", "vibrations by B3LYP-D4 in C-PCM water, in PySCF, 4 runs (2 to 10 atoms): 7 to 152 s each on 4 vCPUs (AMD EPYC, Intel Xeon).", "search by a learned potential (OrbMol-v2) plus a model of solvation, 3 runs (2 to 10 atoms): 11 to 236 s each on 4 vCPUs (AMD EPYC).", "def2-TZVPD single points in PySCF, in four functionals in SMD water, and in ωB97M-V also in C-PCM and a vacuum, 12 runs (2 to 23 atoms): 11 to 828 s each on 4 vCPUs (AMD EPYC, Intel Xeon)."]}